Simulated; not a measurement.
{"formula": "BaY2TiN4", "space_group": "Cmcm", "property": "band gap under pressure", "method": {"name": "r²SCAN, from cells of slightly less and more volume with the shape and atoms relaxed, at 0 K", "program": "dft", "known_error": "In our tests of r²SCAN on nine mostly stiff crystals without moments, the gap's dE/d ln V was on average 1.0 eV from the measured one and its dE/dP 7 meV per GPa, though a soft crystal's error per GPa can be many times that."}, "notes": ["The remaining notes are on the crystal's structure and ground state.", "The gap in r²SCAN is typically 20 to 30% too narrow, by our tests."], "caution": "Some of these results are doubtful; see the notes after them.", "values": {"gap_slope_with_pressure_meV_per_GPa": 1.1, "gap_slope_with_log_volume_eV": -0.14, "least_direct_gap_slope_with_log_volume_eV": 0.46, "hydrostatic_bulk_modulus_GPa": 131}, "structure": {"cell": {"a": 3.503, "b": 12.25, "c": 11.894}, "sites": [["Ba", "4c", 0, 0.0981, 0.25], ["Y", "8f", 0, 0.3701, 0.0388], ["Ti", "4c", 0, 0.8291, 0.25], ["N", "4a", 0, 0, 0], ["N", "4c", 0, 0.4063, 0.25], ["N", "8f", 0, 0.2551, 0.6187]], "relaxed_in": "r²SCAN", "starting_structure": "a calculated one from the Alexandria database"}, "ground_state": {"method": "r²SCAN", "program": "dft", "energy_above_hull_meV_per_atom": 58, "band_gap_eV": 1.63, "magnetic_order": "none"}, "notes_on_the_results": {"notes": ["With 2% less and more volume (steps of 0.02 in ln V), and the shape and atoms relaxed, the pressure changes by +2.74 and −2.52 GPa, which is a bulk modulus of 131 GPa. Each 1% of volume changes a by 0.33%, b by 0.34% and c by 0.33%.", "The r²SCAN gap changes by +2 meV when squeezed and by −3 meV when stretched, so dE/d ln V is −0.14 eV and dE/dP is 1.1 meV per GPa.", "The least direct gap changes by −11 meV when squeezed and by +7 meV when stretched, so its dE/d ln V is 0.46 eV and its dE/dP is −3.5 meV per GPa.", "A slope of under 1 eV in the volume is within the method's error, so even its sign is unsure."]}, "run_times": {"this_property": ["r²SCAN relaxation in a fixed cell, 6 runs (16 atoms, 180 k-points): from 12 s (1 step) to 22 s (5 steps) on 16 vCPUs (AMD EPYC), summing to 1.8 min.", "r²SCAN single point with band energies, 3 runs (16 atoms, 48 k-points, bands at 32 k-points): 14 to 15 s each on 4 vCPUs (AMD EPYC), summing to 44 s.", "Together these used 31 vCPU-minutes."]}}